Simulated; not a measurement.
{"series": "Responses to fields and strains: AlN with 6 In on cation sites and 6 X on cation sites, in a cell of 48 formula units, stress-free", "what_changes": "the element X", "about": "These values are gathered from the members' own records, and the series may have further members that aren't given here. A pair of members is compared in the methods that have both. The methods disagree on it if two put it in opposite orders, each by more than any stated margin, and it's otherwise too close to tell if one is within that margin. Signs are counted likewise. A percentage is null where the mean size is within the margin. Agreement between methods doesn't show that they're right.", "quantities": [{"quantity": "the wurtzite phase's static permittivity along c", "methods_and_checks": ["DFT, for one domain at 0 K, from structures that the learned potential PET-MAD proposed. Each functional has its own relaxations. Against measurements, the static permittivity of stress-free cells in r²SCAN+rVV10 had errors of −35 to +15% (9 values) in AlN and its alloys."], "members": [{"member": "Y", "r²SCAN+rVV10": 11.4, "r²SCAN": 11.44, "PBEsol": 12.1, "LDA": 11.78, "HSE06": 11.26}, {"member": "La", "r²SCAN+rVV10": 13.16, "r²SCAN": 13.23, "PBEsol": 14.01, "LDA": 13.67, "HSE06": 12.83}, {"member": "Gd", "r²SCAN+rVV10": 11.46, "r²SCAN": 11.51, "PBEsol": 12.15, "LDA": 11.84, "HSE06": 11.33}], "agreement": {"margin": 0.05, "all methods": {"on_each_member's_sign": {"agree": 3, "disagree": 0}, "on_each_pair's_order": {"agree": 2, "disagree": 0, "too_close_to_tell": 1}}, "r²SCAN against r²SCAN+rVV10": {"on_each_member's_sign": {"agree": 3, "disagree": 0}, "on_each_pair's_order": {"agree": 3, "disagree": 0}, "mean_difference": 0.0533, "mean_absolute_difference_as_percent_of_the_mean_size": 0.4, "mean_absolute_difference_in_changes_between_members_as_percent_of_their_mean_size": 1.7}, "PBEsol against r²SCAN+rVV10": {"on_each_member's_sign": {"agree": 3, "disagree": 0}, "on_each_pair's_order": {"agree": 2, "disagree": 0, "too_close_to_tell": 1}, "mean_difference": 0.747, "mean_absolute_difference_as_percent_of_the_mean_size": 6.2, "mean_absolute_difference_in_changes_between_members_as_percent_of_their_mean_size": 9.1}, "LDA against r²SCAN+rVV10": {"on_each_member's_sign": {"agree": 3, "disagree": 0}, "on_each_pair's_order": {"agree": 3, "disagree": 0}, "mean_difference": 0.423, "mean_absolute_difference_as_percent_of_the_mean_size": 3.5, "mean_absolute_difference_in_changes_between_members_as_percent_of_their_mean_size": 7.4}, "HSE06 against r²SCAN+rVV10": {"on_each_member's_sign": {"agree": 3, "disagree": 0}, "on_each_pair's_order": {"agree": 3, "disagree": 0}, "mean_difference": -0.2, "mean_absolute_difference_as_percent_of_the_mean_size": 1.7, "mean_absolute_difference_in_changes_between_members_as_percent_of_their_mean_size": 11.4}}}, {"quantity": "the wurtzite phase's e33, in C/m²", "methods_and_checks": ["DFT, for one domain at 0 K, from structures that the learned potential PET-MAD proposed. Each functional has its own relaxations. Against measurements, the constants e of stress-free cells in r²SCAN+rVV10 had errors of −13 to +24% (14 values) in AlN and its alloys."], "members": [{"member": "Y", "r²SCAN+rVV10": 1.7, "r²SCAN": 1.65, "PBEsol": 1.74, "LDA": 1.81, "HSE06": 1.7}, {"member": "La", "r²SCAN+rVV10": 1.55, "r²SCAN": 1.5, "PBEsol": 1.61, "LDA": 1.67, "HSE06": 1.52}, {"member": "Gd", "r²SCAN+rVV10": 1.59, "r²SCAN": 1.53, "PBEsol": 1.63, "LDA": 1.69, "HSE06": 1.58}], "agreement": {"margin": 0.015, "all methods": {"on_each_member's_sign": {"agree": 3, "disagree": 0}, "on_each_pair's_order": {"agree": 3, "disagree": 0}}, "r²SCAN against r²SCAN+rVV10": {"on_each_member's_sign": {"agree": 3, "disagree": 0}, "on_each_pair's_order": {"agree": 3, "disagree": 0}, "mean_difference": -0.0533, "mean_absolute_difference_as_percent_of_the_mean_size": 3.3, "mean_absolute_difference_in_changes_between_members_as_percent_of_their_mean_size": 6.7}, "PBEsol against r²SCAN+rVV10": {"on_each_member's_sign": {"agree": 3, "disagree": 0}, "on_each_pair's_order": {"agree": 3, "disagree": 0}, "mean_difference": 0.0467, "mean_absolute_difference_as_percent_of_the_mean_size": 2.9, "mean_absolute_difference_in_changes_between_members_as_percent_of_their_mean_size": 13.3}, "LDA against r²SCAN+rVV10": {"on_each_member's_sign": {"agree": 3, "disagree": 0}, "on_each_pair's_order": {"agree": 3, "disagree": 0}, "mean_difference": 0.11, "mean_absolute_difference_as_percent_of_the_mean_size": 6.8, "mean_absolute_difference_in_changes_between_members_as_percent_of_their_mean_size": 13.3}, "HSE06 against r²SCAN+rVV10": {"on_each_member's_sign": {"agree": 3, "disagree": 0}, "on_each_pair's_order": {"agree": 3, "disagree": 0}, "mean_difference": -0.0133, "mean_absolute_difference_as_percent_of_the_mean_size": 0.8, "mean_absolute_difference_in_changes_between_members_as_percent_of_their_mean_size": 20.0}}}, {"quantity": "the wurtzite phase's d33 with its plane clamped, in pm/V", "methods_and_checks": ["DFT, for one domain at 0 K, from structures that the learned potential PET-MAD proposed. Each functional has its own relaxations. Against measurements, the constants d of stress-free cells in r²SCAN+rVV10 had errors of −22 to +28% (9 values) in AlN and its alloys."], "members": [{"member": "Y", "r²SCAN+rVV10": 5.84, "r²SCAN": 5.66, "PBEsol": 6.42, "LDA": 6.36, "HSE06": 5.85}, {"member": "La", "r²SCAN+rVV10": 5.32, "r²SCAN": 5.17, "PBEsol": 5.9, "LDA": 5.85, "HSE06": 5.21}, {"member": "Gd", "r²SCAN+rVV10": 5.35, "r²SCAN": 5.19, "PBEsol": 5.88, "LDA": 5.82, "HSE06": 5.35}], "agreement": {"margin": 0.05, "all methods": {"on_each_member's_sign": {"agree": 3, "disagree": 0}, "on_each_pair's_order": {"agree": 2, "disagree": 0, "too_close_to_tell": 1}}, "r²SCAN against r²SCAN+rVV10": {"on_each_member's_sign": {"agree": 3, "disagree": 0}, "on_each_pair's_order": {"agree": 2, "disagree": 0, "too_close_to_tell": 1}, "mean_difference": -0.163, "mean_absolute_difference_as_percent_of_the_mean_size": 3.0, "mean_absolute_difference_in_changes_between_members_as_percent_of_their_mean_size": 5.8}, "PBEsol against r²SCAN+rVV10": {"on_each_member's_sign": {"agree": 3, "disagree": 0}, "on_each_pair's_order": {"agree": 2, "disagree": 0, "too_close_to_tell": 1}, "mean_difference": 0.563, "mean_absolute_difference_as_percent_of_the_mean_size": 10.2, "mean_absolute_difference_in_changes_between_members_as_percent_of_their_mean_size": 9.6}, "LDA against r²SCAN+rVV10": {"on_each_member's_sign": {"agree": 3, "disagree": 0}, "on_each_pair's_order": {"agree": 2, "disagree": 0, "too_close_to_tell": 1}, "mean_difference": 0.507, "mean_absolute_difference_as_percent_of_the_mean_size": 9.2, "mean_absolute_difference_in_changes_between_members_as_percent_of_their_mean_size": 11.5}, "HSE06 against r²SCAN+rVV10": {"on_each_member's_sign": {"agree": 3, "disagree": 0}, "on_each_pair's_order": {"agree": 2, "disagree": 0, "too_close_to_tell": 1}, "mean_difference": -0.0333, "mean_absolute_difference_as_percent_of_the_mean_size": 0.7, "mean_absolute_difference_in_changes_between_members_as_percent_of_their_mean_size": 23.1}}}, {"quantity": "the wurtzite phase's thickness coupling kt², in %", "methods_and_checks": ["DFT, for one domain at 0 K, from structures that the learned potential PET-MAD proposed. Each functional has its own relaxations. Against measurements, the coupling of stress-free cells in r²SCAN+rVV10 had errors of −4 to +94% (7 values) in AlN and its alloys."], "members": [{"member": "Y", "r²SCAN+rVV10": 9.0, "r²SCAN": 8.4, "PBEsol": 9.5, "LDA": 9.9, "HSE06": 9.1}, {"member": "La", "r²SCAN+rVV10": 6.6, "r²SCAN": 6.2, "PBEsol": 7.1, "LDA": 7.5, "HSE06": 6.5}, {"member": "Gd", "r²SCAN+rVV10": 7.7, "r²SCAN": 7.2, "PBEsol": 8.2, "LDA": 8.6, "HSE06": 7.8}], "agreement": {"margin": 0.15, "all methods": {"on_each_member's_sign": {"agree": 3, "disagree": 0}, "on_each_pair's_order": {"agree": 3, "disagree": 0}}, "r²SCAN against r²SCAN+rVV10": {"on_each_member's_sign": {"agree": 3, "disagree": 0}, "on_each_pair's_order": {"agree": 3, "disagree": 0}, "mean_difference": -0.5, "mean_absolute_difference_as_percent_of_the_mean_size": 6.4, "mean_absolute_difference_in_changes_between_members_as_percent_of_their_mean_size": 8.3}, "PBEsol against r²SCAN+rVV10": {"on_each_member's_sign": {"agree": 3, "disagree": 0}, "on_each_pair's_order": {"agree": 3, "disagree": 0}, "mean_difference": 0.5, "mean_absolute_difference_as_percent_of_the_mean_size": 6.4, "mean_absolute_difference_in_changes_between_members_as_percent_of_their_mean_size": 0.0}, "LDA against r²SCAN+rVV10": {"on_each_member's_sign": {"agree": 3, "disagree": 0}, "on_each_pair's_order": {"agree": 3, "disagree": 0}, "mean_difference": 0.9, "mean_absolute_difference_as_percent_of_the_mean_size": 11.6, "mean_absolute_difference_in_changes_between_members_as_percent_of_their_mean_size": 0.0}, "HSE06 against r²SCAN+rVV10": {"on_each_member's_sign": {"agree": 3, "disagree": 0}, "on_each_pair's_order": {"agree": 3, "disagree": 0}, "mean_difference": 0.0333, "mean_absolute_difference_as_percent_of_the_mean_size": 1.3, "mean_absolute_difference_in_changes_between_members_as_percent_of_their_mean_size": 8.3}}}, {"quantity": "the wurtzite phase's C33, in GPa", "methods_and_checks": ["DFT, for one domain at 0 K, from structures that the learned potential PET-MAD proposed. Each functional has its own relaxations. Against measurements, the stiffness of stress-free cells in r²SCAN+rVV10 had errors of −16 to +14% (19 values) in AlN and its alloys."], "members": [{"member": "Y", "r²SCAN+rVV10": 292.0, "r²SCAN": 291.0, "PBEsol": 271.0, "LDA": 284.0, "HSE06": 291.0}, {"member": "La", "r²SCAN+rVV10": 292.0, "r²SCAN": 290.0, "PBEsol": 272.0, "LDA": 286.0, "HSE06": 292.0}, {"member": "Gd", "r²SCAN+rVV10": 296.0, "r²SCAN": 295.0, "PBEsol": 276.0, "LDA": 290.0, "HSE06": 295.0}], "agreement": {"margin": 1.5, "all methods": {"on_each_member's_sign": {"agree": 3, "disagree": 0}, "on_each_pair's_order": {"agree": 2, "disagree": 0, "too_close_to_tell": 1}}, "r²SCAN against r²SCAN+rVV10": {"on_each_member's_sign": {"agree": 3, "disagree": 0}, "on_each_pair's_order": {"agree": 2, "disagree": 0, "too_close_to_tell": 1}, "mean_difference": -1.33, "mean_absolute_difference_as_percent_of_the_mean_size": 0.5, "mean_absolute_difference_in_changes_between_members_as_percent_of_their_mean_size": 25.0}, "PBEsol against r²SCAN+rVV10": {"on_each_member's_sign": {"agree": 3, "disagree": 0}, "on_each_pair's_order": {"agree": 2, "disagree": 0, "too_close_to_tell": 1}, "mean_difference": -20.3, "mean_absolute_difference_as_percent_of_the_mean_size": 6.9, "mean_absolute_difference_in_changes_between_members_as_percent_of_their_mean_size": 25.0}, "LDA against r²SCAN+rVV10": {"on_each_member's_sign": {"agree": 3, "disagree": 0}, "on_each_pair's_order": {"agree": 2, "disagree": 0, "too_close_to_tell": 1}, "mean_difference": -6.67, "mean_absolute_difference_as_percent_of_the_mean_size": 2.3, "mean_absolute_difference_in_changes_between_members_as_percent_of_their_mean_size": 50.0}, "HSE06 against r²SCAN+rVV10": {"on_each_member's_sign": {"agree": 3, "disagree": 0}, "on_each_pair's_order": {"agree": 2, "disagree": 0, "too_close_to_tell": 1}, "mean_difference": -0.667, "mean_absolute_difference_as_percent_of_the_mean_size": 0.2, "mean_absolute_difference_in_changes_between_members_as_percent_of_their_mean_size": 25.0}}}]}